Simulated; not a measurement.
{"fragment": "cyclo[CH2CH2CH2CH2CH]", "formula": "C5H9", "face": "Mo(321)", "about": "Part of a network of reactions for the thermal atomic layer deposition of Mo on itself. The slab was cut from the crystal at rev-vdW-DF2's lattice (a = 3.149 Å), and is 8.2 Å thick, with its lowest 45% of atoms held. It has narrow (110) terraces, between close-packed steps. In rev-vdW-DF2's tests of this slab with Cl, CO and an adatom, a finer k-mesh than the energies' moved an energy of adsorption by up to 0.02 eV (0.9%), a wider cell (where the site was the same) by 0.010 eV (0.5%), and more held layers by 0.007 eV (0.4%), where the percentages are of those energies' mean size.", "method": "Plane-wave PAW DFT. rev-vdW-DF2 made the structures and vibrations, from starts that learned potentials proposed, and r²SCAN+rVV10, optB88-vdW and RPBE are single points on those structures. optB88-vdW is close kin to rev-vdW-DF2, so their agreement shows little, and RPBE has no dispersion, so it binds large fragments too weakly. A star marks what is adsorbed. Each fragment is alone in its cell on a clean face, where a film that grows is crowded and rough. Energies are electronic, with no zero-point energy unless they say so. The slab is Mo66, with its lowest 30 atoms held, in a cell of 1.11 nm² by 25 Å, with a dipole correction. Its k-mesh is 2×2 shifted for structures and 3×3 for energies, which are extrapolated from a Gaussian smearing of 0.2 eV. Each energy had a search for lower electronic states. rev-vdW-DF2's also tested for a magnet, and the other methods have spin only where it found one. Free molecules and solids were relaxed in rev-vdW-DF2 too, in cells and meshes of their own, and each method has one cutoff for them and the slab. Atoms count as bonded within 1.22 times the sum of their covalent radii plus 0.1 Å, and hollows of different stacking aren't told apart. Wavenumbers are with the slab held still, so by the reduced mass the stretch of a bond to one of its atoms is too low, by up to about half where that atom is much the lighter.", "search": "The learned potential PET-MAD relaxed 64 starts, which were made by docking it at random sites. It then tried 32 changes to the lowest. Another learned potential relaxed 96 more starts. DFT relaxed 5 of the proposed structures.", "known_errors": ["Against 9 binding energies of H, O and small molecules on Ru, Rh and Ir, derived from measurements, the mean absolute error was 0.33 eV (29% of the mean size) in rev-vdW-DF2, 0.49 (43%) in r²SCAN+rVV10, 0.33 (29%) in optB88-vdW and 0.29 (25%) in RPBE. In rev-vdW-DF2, all of them were too strong. RPBE's error is mostly that of NH₃ and two alkanes, which it binds too weakly or not at all. In rev-vdW-DF2, 7 differences between them of over 0.2 eV (0.61 on average) were 25% off, and 100% had the right sign. So rev-vdW-DF2 missed our pass mark (0.2 eV and 25%, with differences under 50% off and 85% right in sign). Trends between faces are barely tested. No measured case had a halogen, a precursor or a large ligand, or was on Mo or a compound.", "A random 75 early fragments were searched again, about three times as hard and from another seed. In rev-vdW-DF2 that found a state over 0.1 eV lower (3% of a mean formation energy) in 6 of them, by at most 0.8 eV. The larger ones among them had had about 50 to 65 starts on PET-MAD, where later ones have 112."], "first_starts_that_became_something_else_on_PET-MAD": {"cyclo[CH2CH2CH2CHCH]* + H*": 4, "cyclo[CCH2CH2CH2CH]* + 2 H*": 1}, "formation_energy_eV": {"reaction": "5 CH4(g) → cyclo[CH2CH2CH2CH2CH]* + 5.5 H2(g)", "rev-vdW-DF2": 2.56, "r²SCAN+rVV10": 2.85, "optB88-vdW": 2.6, "RPBE": 4.13, "range": "1.57 eV, 52% of their mean size (0.29 eV without RPBE)", "signs": "agree"}, "in_rev-vdW-DF2": {"bonded": "C to 2 Mo; C to 1 Mo; H to 1 Mo", "bonds_to_the_slab_Å": {"C1–Mo(s)": [2.26, 2.36], "C3–Mo(s)": [2.46], "H4–Mo(s)": [1.96]}, "own_bonds_Å": {"C1–C3": 1.53, "C3–H4": 1.19, "C3–C6": 1.54, "C6–C9": 1.53, "C1–C12": 1.55, "C9–C12": 1.53}, "bader_charge_e": -0.43, "bader_charges_e": {"C1": -0.39, "C3": -0.06, "C6": 0.05, "C9": 0.04, "C12": 0.03}, "work_function_eV": {"clean": 4.45, "with_it": 3.87}, "d_band_centre_of_the_bonded_atoms_when_clean_eV": -0.15, "largest_move_of_a_slab_atom_Å": 0.17, "wavenumbers_cm-1": "44 51 81 137 202 244 295 403 547 624 770 840 845 867 891 908 982 1007 1014 1030 1118 1136 1160 1208 1218 1245 1269 1287 1297 1428 1430 1443 1565 2040 2670 2901 2909 2939 2954 2987 2996 3001", "poses_and_their_eV_above_it_on_the_structures_mesh": [["C to 2 Mo; C to 1 Mo; H to 1 Mo", 0.0], ["C to 2 Mo; C to 1 Mo; H to 1 Mo", 0.03], ["C to 2 Mo; C to 1 Mo; H to 1 Mo", 0.06], ["C to 2 Mo; C to 1 Mo; H to 1 Mo", 0.1]], "structure_Å": "C1 0.00 0.00 1.96; H2 1.12 -0.15 2.03; C3 -0.34 1.42 2.42; H4 -1.01 2.05 1.66; H5 0.53 2.09 2.52; C6 -1.22 1.28 3.67; H7 -1.93 2.11 3.79; H8 -0.56 1.25 4.56; C9 -1.90 -0.09 3.48; H10 -2.33 -0.49 4.40; H11 -2.71 0.01 2.74; C12 -0.77 -0.96 2.90; H13 -1.15 -1.86 2.39; H14 -0.11 -1.30 3.71; Mo(s) -1.02 0.83 0.12; Mo(s) 0.89 -1.07 0.05"}, "run_times": ["a search for a fragment's poses with the learned potential PET-MAD (80 atoms): 235 s on 16 vCPUs (AMD EPYC).", "relaxations with a learned potential, and not DFT (80 atoms): 21 s on one shared H100.", "rev-vdW-DF2 relaxation of a slab, 6 runs (66 to 80 atoms): 29 to 1,103 s each on 16 vCPUs (AMD EPYC, Intel Xeon).", "rev-vdW-DF2 single point on a slab, with a search for lower electronic states, 3 runs (66 to 80 atoms): 16 to 647 s each on 16 vCPUs (AMD EPYC, Intel Xeon).", "r²SCAN+rVV10 single point on a slab, with a search for lower electronic states, 2 runs (66 to 80 atoms): 117 to 502 s each on 16 vCPUs (AMD EPYC, Intel Xeon).", "optB88-vdW single point on a slab, with a search for lower electronic states, 2 runs (66 to 80 atoms): 36 to 75 s each on 16 vCPUs (AMD EPYC).", "RPBE single point on a slab, with a search for lower electronic states, 2 runs (66 to 80 atoms): 34 to 185 s each on 16 vCPUs (AMD EPYC, Intel Xeon).", "rev-vdW-DF2 force constants of an adsorbate by finite differences in the DFT code, 3 runs (80 atoms): 571 to 1,477 s each on 16 vCPUs (AMD EPYC, Intel Xeon)."]}